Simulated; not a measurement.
{"formula": "MgCu4ZnGa2", "space_group": "P4/mmm", "property": "optical response and colour of a metal", "method": {"name": "r²SCAN", "program": "dft", "known_error": "In our tests on 21 metals, its reflectance near 633 nm missed the measured one by 4 percentage points in the median, but by 19 to 28 in copper, TiN and AuAl₂, and in an earlier test by 38 in VN."}, "notes": ["The spectrum is that of independent particles, without local fields or spin–orbit coupling. The free electrons' damping isn't calculated, but taken as 0.1 eV. The transitions between bands are smeared by 0.1 eV, and their lifetimes, which would smooth peaks and dips, are left out.", "A reflectance is a flat surface's at normal incidence, and the colour is that of its mirror reflection in daylight. They and ε are means over polarisations. The film is free-standing and has that mean ε, and the sunlight is AM1.5G. The sphere is far smaller than the wavelength, and a value for a range is a mean over photon energy.", "r²SCAN puts the filled d bands of Cu too high, so any transitions from them begin too low, in a true metal by some tenths of an eV.", "The lowest plasmon is taken as the first energy at which ε₁ rises through zero with an ε₂ under 2, or under 5 if that zero is sharp. The strongest peak of energy loss can lie far higher. Over 8 eV ε₁ often grazes zero, so the plasmon can be many eV wide, and another zero could have counted. Its energy hasn't been tested against measurement."], "structure": {"cell": {"a": 4.203, "c": 6.004}, "sites": [["Mg", "1a", 0, 0, 0], ["Cu", "4i", 0, 0.5, 0.2628], ["Zn", "1d", 0.5, 0.5, 0.5], ["Ga", "1b", 0, 0, 0.5], ["Ga", "1c", 0.5, 0.5, 0]], "relaxed_in": "r²SCAN", "starting_structure": "a calculated one from the Open Quantum Materials Database"}, "values": {"unscreened_plasma_energy_of_free_electrons_eV": 7.93, "least_unscreened_plasma_energy_over_polarisations_eV": 7.48, "polarisation_of_plasmon_and_onset": "none, as they are those of the mean ε", "lowest_plasmon_eV": 13.96, "interband_onset_eV": null, "reflectance_percent": {"450 nm": 65, "550 nm": 61, "633 nm": 57, "650 nm": 55}, "permittivity_at_633_nm": {"ε1": 1.7, "ε2": 26}, "interband_ε2": {"0.5 eV": 36, "0.75 eV": 13, "1 eV": 3.8, "1.25 eV": 2.6, "1.5 eV": 7.3, "2 eV": 26, "3 eV": 16, "5 eV": 5.7}, "colour_CIELAB": {"L*": 82, "a*": -2, "b*": -4, "C*": 4}, "sunlight_absorbed_by_an_opaque_piece_percent": 29, "daylight_through_a_10_nm_film_percent": 16, "width_of_hyperbolic_range_eV": 0.0, "absorption_of_a_small_sphere_in_water_um2_per_um3": {"400 to 700 nm": 11, "700 to 1350 nm": 6.3}, "mean_interband_ε2_from_800_to_2500_nm": 9.3}, "ground_state": {"method": "r²SCAN", "program": "dft", "energy_above_hull_meV_per_atom": 66, "magnetic_order": "none"}, "notes_on_the_results": {"notes": ["The free electrons' plasma energy is 7.93 eV (8.2 across c and 7.5 along c). The mean ε₁ first rises through zero at 1.63 eV, but with an ε₂ of 13 that is too damped to count as a plasmon. The lowest zero that is sharp, or has little loss, is the plasmon at 13.96 eV.", "Up to 8 eV, the mean ε₂ of the transitions between bands has a local peak of 26 at 2.2 eV. It is already over 1 at 0.3 eV, the lowest energy that is looked at, so no onset is given. A clear window, in which it stays under 1 just above the plasmon, is looked for only where the plasmon lies under 5 eV.", "Between 0.5 and 5 eV, a small sphere of it in water absorbs with its most prominent peak at 1.52 eV, where its cross-section for each volume is 17 μm² per μm³ and ε is −5.2 + 8.5i for the polarisation that absorbs most. By 5 eV that cross-section has risen further, to 93. The sphere's plasmon needs ε₁ near −3.5 and a small ε₂.", "From 1.98 eV to 2.04 eV, ε₁ is negative for one polarisation and positive for another. But to count as hyperbolic it has to be larger in size than ε₂ in both, and no such range is 0.05 eV wide. Within that stretch it comes nearest at 2.01 eV, where ε is 0.89 + 26i across c and −0.68 + 27i along c."]}, "run_times": {"this_property": ["r²SCAN single point with independent-particle optics (8 atoms, 500 k-points, 97 bands, k·p interpolation between the k-points): 88 s on 4 vCPUs (AMD EPYC)."]}}